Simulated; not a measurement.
{"formula": "BeInVF6", "space_group": "P1", "property": "effective masses", "method": {"name": "r²SCAN+U+rVV10 without spin–orbit coupling or phonons, as the bare bands' conductivity masses, averaged over each edge's carriers at 300 K", "program": "The DFT code and BoltzTraP2 26.3.1"}, "notes": ["A carrier's mass is the harmonic mean over directions.", "The distance to the next band is the least at one k-point, among the states within 0.1 eV of the edge.", "A density-of-states mass is that of one band with both spins which would hold as many carriers.", "Spin–orbit coupling on its heavy atoms can change the masses markedly.", "The moments are held in their order, which a real crystal may have lost at 300 K. Another order, even of nearly the same energy, can halve or double a heavy mass.", "Values are capped at 50 mₑ. A heavier mass is only rough, and the interpolation's noise can make it far too light.", "These masses can depend strongly on the U, and with the same U two codes differed by a quarter in one of our tests. Real carriers in such a crystal may hop as small polarons, which are left out.", "Coordinates of k are in the reciprocal axes of the conventional cell.", "The remaining notes are on the crystal's structure and ground state.", "In our tests on five chlorides and bromides, the gap in r²SCAN with a U was up to 1.5 eV too narrow. We have tested no fluoride, whose gap may be several eV too narrow.", "r²SCAN+U+rVV10 can choose the wrong magnetic order, or give one to a crystal that really has none."], "caution": "Some of these results are doubtful; see the notes after them.", "values": {"electron_mass_mₑ": 27, "electron_masses_by_direction_mₑ": {"at 6° from [011]": 13, "at 19° from the normal to the bc plane": 35, "at 19° from [01−1]": "over 50"}, "electron_mass_within_layers_mₑ": 30, "electron_density_of_states_mass_mₑ": 16, "effective_density_of_conduction_states_at_300_K_per_cm3": 1.6e+21, "conduction_bottom_at": "zone-boundary point k = (0.5, 0.5, 0)", "distance_to_the_next_conduction_band_of_its_spin_eV": 1.63, "distance_to_the_conduction_bottom_of_the_other_spin_eV": 1.27, "hole_mass_mₑ": 6.8, "hole_masses_by_direction_mₑ": {"at 20° from the normal to the bc plane": 3.7, "at 9° from [01−1]": 10, "at 10° from [111]": 13}, "hole_mass_within_layers_mₑ": 5.7, "hole_density_of_states_mass_mₑ": 6.3, "effective_density_of_valence_states_at_300_K_per_cm3": 4e+20, "valence_top_at": "near k = (−0.35, 0.2, 0.22)", "distance_to_the_next_valence_band_of_its_spin_eV": 0.09, "distance_to_the_valence_top_of_the_other_spin_eV": 0.27}, "structure": {"cell": {"a": 4.803, "b": 5.261, "c": 5.683, "alpha": 87.22, "beta": 86.54, "gamma": 65.73}, "sites": [["Be", "1a", 0, 0, 0], ["In", "1a", 0.3013, 0.2914, 0.4522], ["V", "1a", 0.5667, 0.6365, 0.8956], ["F", "1a", 0.1968, 0.9589, 0.76], ["F", "1a", 0.2639, 0.8058, 0.1641], ["F", "1a", 0.3624, 0.4164, 0.84], ["F", "1a", 0.7597, 0.8789, -0.0096], ["F", "1a", 0.7945, 0.5542, 0.6114], ["F", "1a", 0.8666, 0.3056, 0.0718]], "relaxed_in": "r²SCAN+U+rVV10 (U = 1 eV on V)", "starting_structure": "a calculated one from the Alexandria database"}, "ground_state": {"method": "r²SCAN+U+rVV10", "program": "dft", "energy_above_hull_meV_per_atom": 71, "magnetic_order": "ferromagnetic", "kind_of_order_is_decided_in_this_method": false}, "notes_on_the_results": {"notes": ["Electrons, whose edge lies at the zone-boundary point k = (0.5, 0.5, 0): 12.7 mₑ at 6° from [011], 34.6 at 19° from the normal to the bc plane and 370 at 19° from [01−1], with a harmonic mean of 27.2. Within the layers the mass runs from 21.4 mₑ at 2° from [110] to 48.3 at 8° from [1−10], with a harmonic mean of 29.7. Their density-of-states mass, that of one band with both spins which would hold as many carriers as all their valleys do, is 15.8 mₑ. At the edge's own wavevector, the next band of its spin lies 1.67 eV higher. Among the states within 0.1 eV of the edge, that vertical distance falls to about 1.63 eV. The other spin's edge lies about 1.27 eV higher.", "HSE06 puts the conduction bottom at zone-boundary point k = (0.5, 0, 0.5), so the electrons' masses may differ from these.", "HSE06 puts the valence top at zone-boundary point k = (0.5, 0, 0.5), so the holes' masses may differ from these.", "The gap of these bands, 1.75 eV, is well under HSE06's, 2.99, but HSE06 can overstate the gaps of such compounds, so either may be the nearer.", "The remaining notes are on the crystal's structure and ground state.", "The magnetic order is undecided, since the lowest states are too close to rank with confidence.", "The gap depends on the order: in r²SCAN+U+rVV10 and on the same k-points, another state, with opposed spins and no net moment, has a gap that is 0.11 eV wider."], "on_the_method": {"known_error": "We have no test on magnets or on bands as narrow as its electrons' and holes', whose masses depend strongly on the functional and the U, and whose real carriers often hop as small polarons."}}, "run_times": {"this_property": ["r²SCAN+U+rVV10 single point with band energies, 5 runs (9 atoms, 336 k-points, spin-polarised): from 30 s (bands at 218 k-points) to 72 s (bands at 289 k-points) on 16 vCPUs (Intel Xeon), summing to 4.3 min.", "BoltzTraP2, band interpolation and Boltzmann transport (9 atoms, 4 bands, 467 irreducible k-points): 6 s on 4 vCPUs (AMD EPYC).", "Together these used 69 vCPU-minutes."]}}